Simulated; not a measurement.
{"material": "amorphous La₀.₈Hf₀.₂O₁.₃₇N₀.₁₅ on 4H-SiC", "family": "amorphous insulators on GaN and silicon carbide", "design": {"channel": "4H-SiC", "host": "La", "guest": "Hf", "share": 0.2, "nitrogen": 0.1}, "what": "one periodic stack of partly crystallised La₀.₈Hf₀.₂O₁.₃₇N₀.₁₅ and 4H-SiC(0001), with two interfaces", "formula": "Hf7La28C120H24N6O59Si120", "method": "Quenched from the melt with the learned potential PET-MAD, and partly relaxed in r²SCAN with the channel's inner planes held. The barriers use this stack's line-up, HSE06 edges for the channel, and dielectric-dependent PBE0 edges for the vibrating glass. The channel is two mirrored halves, whose backs are capped with hydrogen and face each other across a gap.", "check_against_measurements": {"summary": "Barriers for holes were compared with 18 photoemission values from three groups, mostly of simple oxides on GaN. A change of insulator within one group's values was 0.63 eV off, against 1.03 eV for predicting no change, but among the metal oxides alone it was hardly better than predicting no change. Barriers for electrons failed the same check (1.6 eV off, no better than no change), and oxynitrides, the interface's own dipole and the other properties are unchecked.", "properties": {"barrier for holes": {"bar": "missed, with an error in a change of 0.63 eV, where 0.5 was allowed and predicting no change gives 1.03", "least_change_taken_as_resolved": "0.65 eV"}}, "failed": {"barrier for electrons": "an error in a change of 1.63 eV, against a bar of 0.50 and 1.60 for predicting no change"}}, "known_limit": "Against 12 measured cases on GaN and SiC, ten of this method's conduction edges were within about 0.8 eV, as often high as low. MgO's was about 3 eV too low, and that of an oxide of Al and Ti 1.5 eV too high. So a change in the barrier for electrons between insulators was no better than predicting none.", "caveats": ["By our own rule, a cell is partly crystallised if its cations' strongest Bragg peak is over half a perfect crystal's. Glassy ones have 0.15 to 0.4 of it, and some lie between.", "The hybrid's gaps of these glasses can miss those of real films by about 2 eV either way. Silica's is 9.9 eV against a measured 8.9 (Afanas'ev and Stesmans, 2000), and MgO's barriers on GaN are 2.3 eV for holes and 0.1 for electrons, against a measured 1.2 and 2.8 (Supardan and colleagues, 2019)."], "caution": "Some of these results are doubtful; see the notes after them.", "quench_ps": 13.8, "partly_crystallised": true, "strongest_bragg_peak_of_the_cations": 0.64, "barriers_ev": {"electrons": 0.048, "holes": 0.895}, "r2scan_gap_at_one_k_point_ev": 1.447, "largest_force_left_ev_angstrom": 0.586, "structure_from_learned_potential": {"lattice_angstrom": [[9.228, 5.328, 0.0], [-9.228, 5.328, 0.0], [0.0, 0.0, 46.276]], "sites_fractional": [["Si", 0.9985, 0.4997, 0.5935], ["Si", 0.1638, 0.8269, 0.593], ["Si", 0.0314, 0.0131, 0.5894], ["Si", 0.1724, 0.338, 0.5898], ["Si", 0.3358, 0.6683, 0.5937], ["Si", 0.3068, 0.1488, 0.5905], ["Si", 0.4993, 0.4968, 0.593], ["Si", 0.6747, 0.842, 0.5929], ["Si", 0.4961, 0.9979, 0.5912], ["Si", 0.6621, 0.329, 0.596], ["Si", 0.8332, 0.6742, 0.5935], ["Si", 0.8449, 0.1695, 0.5942], ["C", 0.1672, 0.6639, 0.5793], ["C", 0.3283, 0.9944, 0.5781], ["C", 0.1704, 0.1789, 0.573], ["C", 0.3384, 0.5055, 0.5786], ["C", 0.5029, 0.8346, 0.579], ["C", 0.4926, 0.3239, 0.5811], ["C", 0.6656, 0.6684, 0.5796], ["C", 0.8471, 0.0045, 0.5801], ["C", 0.6706, 0.166, 0.581], ["C", 0.8292, 0.5004, 0.5811], ["C", 0.0029, 0.8326, 0.5783], ["C", 0.0021, 0.3363, 0.5789], ["Si", 0.1667, 0.666, 0.5382], ["Si", 0.3322, 0.9988, 0.5375], ["Si", 0.1671, 0.1687, 0.5348], ["Si", 0.3345, 0.5015, 0.5378], ["Si", 0.5002, 0.8329, 0.538], ["Si", 0.4983, 0.3311, 0.5387], ["Si", 0.6662, 0.6669, 0.5383], ["Si", 0.8362, 0.0011, 0.5383], ["Si", 0.6679, 0.1671, 0.5388], ["Si", 0.8322, 0.4999, 0.539], ["Si", 0.0002, 0.8325, 0.5376], ["Si", 0.9998, 0.3336, 0.538], ["C", 0.1667, 0.5, 0.5243], ["C", 0.3333, 0.8333, 0.5243], ["C", 0.1667, 1.0, 0.5243], ["C", 0.3333, 0.3333, 0.5243], ["C", 0.5, 0.6667, 0.5243], ["C", 0.5, 0.1667, 0.5243], ["C", 0.6667, 0.5, 0.5243], ["C", 0.8333, 0.8333, 0.5243], ["C", 0.6667, 1.0, 0.5243], ["C", 0.8333, 0.3333, 0.5243], ["C", 0.0, 0.6667, 0.5243], ["C", 0.0, 0.1667, 0.5243], ["Si", 0.1667, 0.5, 0.4834], ["Si", 0.3333, 0.8333, 0.4834], ["Si", 0.1667, 1.0, 0.4834], ["Si", 0.3333, 0.3333, 0.4834], ["Si", 0.5, 0.6667, 0.4834], ["Si", 0.5, 0.1667, 0.4834], ["Si", 0.6667, 0.5, 0.4834], ["Si", 0.8333, 0.8333, 0.4834], ["Si", 0.6667, 1.0, 0.4834], ["Si", 0.8333, 0.3333, 0.4834], ["Si", 0.0, 0.6667, 0.4834], ["Si", 0.0, 0.1667, 0.4834], ["C", 0.1667, 0.6667, 0.4697], ["C", 0.3333, 0.0, 0.4697], ["C", 0.1667, 0.1667, 0.4697], ["C", 0.3333, 0.5, 0.4697], ["C", 0.5, 0.8333, 0.4697], ["C", 0.5, 0.3333, 0.4697], ["C", 0.6667, 0.6667, 0.4697], ["C", 0.8333, 0.0, 0.4697], ["C", 0.6667, 0.1667, 0.4697], ["C", 0.8333, 0.5, 0.4697], ["C", 0.0, 0.8333, 0.4697], ["C", 0.0, 0.3333, 0.4697], ["Si", 0.1667, 0.6667, 0.429], ["Si", 0.3333, 0.0, 0.429], ["Si", 0.1667, 0.1667, 0.429], ["Si", 0.3333, 0.5, 0.429], ["Si", 0.5, 0.8333, 0.429], ["Si", 0.5, 0.3333, 0.429], ["Si", 0.6667, 0.6667, 0.429], ["Si", 0.8333, 0.0, 0.429], ["Si", 0.6667, 0.1667, 0.429], ["Si", 0.8333, 0.5, 0.429], ["Si", 0.0, 0.8333, 0.429], ["Si", 0.0, 0.3333, 0.429], ["C", 1.0, 0.5, 0.4155], ["C", 0.1667, 0.8333, 0.4155], ["C", 0.0, 0.0, 0.4155], ["C", 0.1667, 0.3333, 0.4155], ["C", 0.3333, 0.6667, 0.4155], ["C", 0.3333, 0.1667, 0.4155], ["C", 0.5, 0.5, 0.4155], ["C", 0.6667, 0.8333, 0.4155], ["C", 0.5, 1.0, 0.4155], ["C", 0.6667, 0.3333, 0.4155], ["C", 0.8333, 0.6667, 0.4155], ["C", 0.8333, 0.1667, 0.4155], ["Si", 1.0, 0.5, 0.3746], ["Si", 0.1667, 0.8333, 0.3746], ["Si", 0.0, 0.0, 0.3746], ["Si", 0.1667, 0.3333, 0.3746], ["Si", 0.3333, 0.6667, 0.3746], ["Si", 0.3333, 0.1667, 0.3746], ["Si", 0.5, 0.5, 0.3746], ["Si", 0.6667, 0.8333, 0.3746], ["Si", 0.5, 1.0, 0.3746], ["Si", 0.6667, 0.3333, 0.3746], ["Si", 0.8333, 0.6667, 0.3746], ["Si", 0.8333, 0.1667, 0.3746], ["C", 0.1667, 0.6667, 0.3609], ["C", 0.3333, 0.0, 0.3609], ["C", 0.1667, 0.1667, 0.3609], ["C", 0.3333, 0.5, 0.3609], ["C", 0.5, 0.8333, 0.3609], ["C", 0.5, 0.3333, 0.3609], ["C", 0.6667, 0.6667, 0.3609], ["C", 0.8333, 0.0, 0.3609], ["C", 0.6667, 0.1667, 0.3609], ["C", 0.8333, 0.5, 0.3609], ["C", 0.0, 0.8333, 0.3609], ["C", 0.0, 0.3333, 0.3609], ["H", 0.1667, 0.6667, 0.3378], ["H", 0.3333, 0.0, 0.3378], ["H", 0.1667, 0.1667, 0.3378], ["H", 0.3333, 0.5, 0.3378], ["H", 0.5, 0.8333, 0.3378], ["H", 0.5, 0.3333, 0.3378], ["H", 0.6667, 0.6667, 0.3378], ["H", 0.8333, 0.0, 0.3378], ["H", 0.6667, 0.1667, 0.3378], ["H", 0.8333, 0.5, 0.3378], ["H", 0.0, 0.8333, 0.3378], ["H", 0.0, 0.3333, 0.3378], ["Si", 0.0016, 0.5076, 0.9999], ["Si", 0.1678, 0.8339, 0.0029], ["Si", 0.005, 0.9983, 0.9957], ["Si", 0.1645, 0.3346, 0.9987], ["Si", 0.3331, 0.6694, 0.0007], ["Si", 0.335, 0.1655, 0.9992], ["Si", 0.4976, 0.4981, 0.0015], ["Si", 0.6616, 0.8296, 0.9995], ["Si", 0.5024, 0.0, 0.9996], ["Si", 0.6681, 0.3336, 0.0], ["Si", 0.8298, 0.6641, 0.9999], ["Si", 0.8348, 0.167, 0.9992], ["C", 0.1682, 0.6683, 0.0146], ["C", 0.3354, 0.0009, 0.0137], ["C", 0.1673, 0.1666, 0.0121], ["C", 0.332, 0.5005, 0.0137], ["C", 0.4999, 0.8344, 0.0141], ["C", 0.5005, 0.3325, 0.0135], ["C", 0.6651, 0.6656, 0.0139], ["C", 0.8345, 0.9976, 0.0116], ["C", 0.6679, 0.1673, 0.0134], ["C", 0.8321, 0.5003, 0.0139], ["C", 0.9979, 0.8313, 0.013], ["C", 0.9994, 0.3364, 0.013], ["Si", 0.1669, 0.6668, 0.055], ["Si", 0.3335, 0.0001, 0.0546], ["Si", 0.1663, 0.1664, 0.0534], ["Si", 0.3328, 0.4997, 0.0544], ["Si", 0.5004, 0.8338, 0.0545], ["Si", 0.4999, 0.333, 0.0544], ["Si", 0.6666, 0.6667, 0.0545], ["Si", 0.8341, 0.9997, 0.0533], ["Si", 0.6672, 0.1669, 0.0542], ["Si", 0.8329, 0.4998, 0.0544], ["Si", 0.9997, 0.8334, 0.0542], ["Si", 0.9997, 0.3337, 0.0539], ["C", 0.1667, 0.5, 0.0679], ["C", 0.3333, 0.8333, 0.0679], ["C", 0.1667, 1.0, 0.0679], ["C", 0.3333, 0.3333, 0.0679], ["C", 0.5, 0.6667, 0.0679], ["C", 0.5, 0.1667, 0.0679], ["C", 0.6667, 0.5, 0.0679], ["C", 0.8333, 0.8333, 0.0679], ["C", 0.6667, 1.0, 0.0679], ["C", 0.8333, 0.3333, 0.0679], ["C", 0.0, 0.6667, 0.0679], ["C", 0.0, 0.1667, 0.0679], ["Si", 0.1667, 0.5, 0.1088], ["Si", 0.3333, 0.8333, 0.1088], ["Si", 0.1667, 1.0, 0.1088], ["Si", 0.3333, 0.3333, 0.1088], ["Si", 0.5, 0.6667, 0.1088], ["Si", 0.5, 0.1667, 0.1088], ["Si", 0.6667, 0.5, 0.1088], ["Si", 0.8333, 0.8333, 0.1088], ["Si", 0.6667, 1.0, 0.1088], ["Si", 0.8333, 0.3333, 0.1088], ["Si", 0.0, 0.6667, 0.1088], ["Si", 0.0, 0.1667, 0.1088], ["C", 0.1667, 0.6667, 0.1224], ["C", 0.3333, 0.0, 0.1224], ["C", 0.1667, 0.1667, 0.1224], ["C", 0.3333, 0.5, 0.1224], ["C", 0.5, 0.8333, 0.1224], ["C", 0.5, 0.3333, 0.1224], ["C", 0.6667, 0.6667, 0.1224], ["C", 0.8333, 0.0, 0.1224], ["C", 0.6667, 0.1667, 0.1224], ["C", 0.8333, 0.5, 0.1224], ["C", 0.0, 0.8333, 0.1224], ["C", 0.0, 0.3333, 0.1224], ["Si", 0.1667, 0.6667, 0.1632], ["Si", 0.3333, 0.0, 0.1632], ["Si", 0.1667, 0.1667, 0.1632], ["Si", 0.3333, 0.5, 0.1632], ["Si", 0.5, 0.8333, 0.1632], ["Si", 0.5, 0.3333, 0.1632], ["Si", 0.6667, 0.6667, 0.1632], ["Si", 0.8333, 0.0, 0.1632], ["Si", 0.6667, 0.1667, 0.1632], ["Si", 0.8333, 0.5, 0.1632], ["Si", 0.0, 0.8333, 0.1632], ["Si", 0.0, 0.3333, 0.1632], ["C", 1.0, 0.5, 0.1767], ["C", 0.1667, 0.8333, 0.1767], ["C", 0.0, 0.0, 0.1767], ["C", 0.1667, 0.3333, 0.1767], ["C", 0.3333, 0.6667, 0.1767], ["C", 0.3333, 0.1667, 0.1767], ["C", 0.5, 0.5, 0.1767], ["C", 0.6667, 0.8333, 0.1767], ["C", 0.5, 1.0, 0.1767], ["C", 0.6667, 0.3333, 0.1767], ["C", 0.8333, 0.6667, 0.1767], ["C", 0.8333, 0.1667, 0.1767], ["Si", 1.0, 0.5, 0.2176], ["Si", 0.1667, 0.8333, 0.2176], ["Si", 0.0, 0.0, 0.2176], ["Si", 0.1667, 0.3333, 0.2176], ["Si", 0.3333, 0.6667, 0.2176], ["Si", 0.3333, 0.1667, 0.2176], ["Si", 0.5, 0.5, 0.2176], ["Si", 0.6667, 0.8333, 0.2176], ["Si", 0.5, 1.0, 0.2176], ["Si", 0.6667, 0.3333, 0.2176], ["Si", 0.8333, 0.6667, 0.2176], ["Si", 0.8333, 0.1667, 0.2176], ["C", 0.1667, 0.6667, 0.2313], ["C", 0.3333, 0.0, 0.2313], ["C", 0.1667, 0.1667, 0.2313], ["C", 0.3333, 0.5, 0.2313], ["C", 0.5, 0.8333, 0.2313], ["C", 0.5, 0.3333, 0.2313], ["C", 0.6667, 0.6667, 0.2313], ["C", 0.8333, 0.0, 0.2313], ["C", 0.6667, 0.1667, 0.2313], ["C", 0.8333, 0.5, 0.2313], ["C", 0.0, 0.8333, 0.2313], ["C", 0.0, 0.3333, 0.2313], ["H", 0.1667, 0.6667, 0.2544], ["H", 0.3333, 0.0, 0.2544], ["H", 0.1667, 0.1667, 0.2544], ["H", 0.3333, 0.5, 0.2544], ["H", 0.5, 0.8333, 0.2544], ["H", 0.5, 0.3333, 0.2544], ["H", 0.6667, 0.6667, 0.2544], ["H", 0.8333, 0.0, 0.2544], ["H", 0.6667, 0.1667, 0.2544], ["H", 0.8333, 0.5, 0.2544], ["H", 0.0, 0.8333, 0.2544], ["H", 0.0, 0.3333, 0.2544], ["La", 0.5199, 0.0994, 0.8013], ["O", 0.431, 0.4791, 0.7792], ["N", 0.672, 0.2146, 0.9063], ["La", 0.4821, 0.2658, 0.8686], ["La", 0.9341, 0.6294, 0.6649], ["La", 0.6613, 0.126, 0.6573], ["La", 0.5478, 0.8872, 0.726], ["O", 0.1569, 0.8069, 0.6285], ["O", 0.836, 0.1676, 0.964], ["O", 0.8766, 0.9521, 0.8376], ["O", 0.0936, 0.5897, 0.8917], ["O", 0.0977, 0.5811, 0.7888], ["O", 0.4885, 0.3238, 0.9189], ["O", 0.3258, 0.993, 0.9094], ["O", 0.1744, 0.6746, 0.6823], ["O", 0.5081, 0.0066, 0.9646], ["La", 0.8065, 0.7198, 0.7301], ["Hf", 0.9177, 0.5522, 0.8679], ["O", 0.6689, 0.3387, 0.964], ["O", 0.3343, 0.6731, 0.9655], ["O", 0.6263, 0.6424, 0.9165], ["La", 0.7277, 0.7529, 0.8704], ["O", 0.8186, 0.6556, 0.9644], ["La", 0.3548, 0.6523, 0.7996], ["O", 0.3231, 0.6422, 0.849], ["Hf", 0.0915, 0.0934, 0.8483], ["La", 0.1238, 0.4245, 0.6609], ["O", 0.7185, 0.1397, 0.7081], ["La", 0.333, 0.2565, 0.6549], ["O", 0.864, 0.1723, 0.6301], ["La", 0.402, 0.4879, 0.728], ["O", 0.5069, 0.0695, 0.8503], ["O", 0.9376, 0.878, 0.899], ["O", 0.359, 0.6766, 0.7461], ["La", 0.6477, 0.5145, 0.8026], ["La", 0.1074, 0.592, 0.7352], ["O", 0.3444, 0.4754, 0.6788], ["O", 0.0505, 0.3477, 0.7508], ["La", 0.1922, 0.0043, 0.717], ["O", 0.6533, 0.3152, 0.6316], ["O", 0.3513, 0.0299, 0.6769], ["Hf", 0.4541, 0.6269, 0.9397], ["O", 0.0466, 0.7331, 0.8472], ["La", 0.2985, 0.8312, 0.8651], ["La", 0.2653, 0.2271, 0.7852], ["Hf", 0.7754, 0.9033, 0.7976], ["O", 0.1906, 0.0364, 0.8202], ["O", 0.8397, 0.5552, 0.9098], ["La", 0.2229, 0.2266, 0.9288], ["O", 0.4967, 0.4863, 0.6282], ["O", 0.8386, 0.7046, 0.6284], ["O", 0.4975, 0.4992, 0.9652], ["O", 0.472, 0.9861, 0.6263], ["La", 0.9544, 0.9855, 0.652], ["O", 0.998, 0.4949, 0.6289], ["O", 0.6083, 0.7389, 0.8145], ["O", 0.3109, 0.4906, 0.9132], ["O", 0.1623, 0.3407, 0.9639], ["La", 0.0418, 0.8014, 0.9336], ["O", 0.5945, 0.7165, 0.7106], ["La", 0.742, 0.1222, 0.8685], ["N", 0.016, 0.9856, 0.959], ["La", 0.9139, 0.361, 0.9311], ["La", 0.5497, 0.6797, 0.6596], ["O", 0.4068, 0.1763, 0.7496], ["O", 0.1029, 0.2547, 0.8237], ["O", 0.8806, 0.5268, 0.7137], ["Hf", 0.3176, 0.8433, 0.657], ["O", 0.4759, 0.2832, 0.8164], ["O", 0.6879, 0.867, 0.6281], ["O", 0.3387, 0.861, 0.8077], ["Hf", 0.6684, 0.4962, 0.9356], ["La", 0.6616, 0.3136, 0.7313], ["O", 0.8441, 0.7546, 0.785], ["O", 0.7511, 0.9233, 0.7535], ["O", 0.0805, 0.0686, 0.7543], ["O", 0.9141, 0.3833, 0.8485], ["O", 0.5999, 0.4744, 0.7171], ["La", 0.9476, 0.1375, 0.7263], ["O", 0.1229, 0.807, 0.7464], ["O", 0.7375, 0.0768, 0.8042], ["O", 0.0074, 0.5378, 0.9655], ["La", 0.1718, 0.425, 0.8716], ["O", 0.3505, 0.1617, 0.9642], ["N", 0.1667, 0.0684, 0.6204], ["La", 0.9377, 0.3359, 0.7979], ["O", 0.6546, 0.9002, 0.8903], ["O", 0.6374, 0.8097, 0.9644], ["Hf", 0.4971, 0.1332, 0.9338], ["O", 0.1876, 0.3345, 0.6249], ["O", 0.5043, 0.873, 0.6765], ["La", 0.0903, 0.802, 0.7967], ["O", 0.9651, 0.2103, 0.9002], ["N", 0.9449, 0.8366, 0.6904], ["O", 0.7149, 0.5224, 0.8521], ["O", 0.7326, 0.3549, 0.7798], ["N", 0.2433, 0.2263, 0.8759], ["La", 0.8179, 0.9774, 0.9322], ["N", 0.1091, 0.1752, 0.6846], ["O", 0.3378, 0.6733, 0.6299]]}, "structure_after_r2scan": {"lattice_angstrom": [[9.228, 5.328, 0.0], [-9.228, 5.328, 0.0], [0.0, 0.0, 46.276]], "sites_fractional": [["Si", 0.9974, 0.4996, 0.5938], ["Si", 0.1631, 0.8275, 0.593], ["Si", 0.0288, 0.0135, 0.5894], ["Si", 0.1711, 0.3389, 0.5896], ["Si", 0.3347, 0.6684, 0.5938], ["Si", 0.3062, 0.1496, 0.5902], ["Si", 0.498, 0.4972, 0.5932], ["Si", 0.6726, 0.8414, 0.5931], ["Si", 0.4949, 0.998, 0.5913], ["Si", 0.6616, 0.3298, 0.596], ["Si", 0.8317, 0.674, 0.5935], ["Si", 0.8429, 0.1694, 0.5936], ["C", 0.1662, 0.6641, 0.5794], ["C", 0.3278, 0.995, 0.5782], ["C", 0.1693, 0.1793, 0.573], ["C", 0.3375, 0.5058, 0.5785], ["C", 0.5017, 0.8348, 0.5792], ["C", 0.4922, 0.325, 0.5812], ["C", 0.6643, 0.6683, 0.5797], ["C", 0.8448, 0.0038, 0.58], ["C", 0.6688, 0.1661, 0.5808], ["C", 0.8289, 0.501, 0.5811], ["C", 0.002, 0.833, 0.5784], ["C", 0.0009, 0.3366, 0.5788], ["Si", 0.1666, 0.6659, 0.5384], ["Si", 0.3321, 0.9988, 0.5376], ["Si", 0.167, 0.1689, 0.5348], ["Si", 0.3345, 0.5017, 0.5379], ["Si", 0.5, 0.8328, 0.5382], ["Si", 0.4979, 0.3309, 0.5388], ["Si", 0.6658, 0.6668, 0.5385], ["Si", 0.8361, 0.0007, 0.5383], ["Si", 0.6676, 0.167, 0.5388], ["Si", 0.8321, 0.4999, 0.5391], ["Si", 1.0, 0.8325, 0.5377], ["Si", 0.9998, 0.3339, 0.538], ["C", 0.1667, 0.5, 0.5243], ["C", 0.3333, 0.8333, 0.5243], ["C", 0.1667, 1.0, 0.5243], ["C", 0.3333, 0.3333, 0.5243], ["C", 0.5, 0.6667, 0.5243], ["C", 0.5, 0.1667, 0.5243], ["C", 0.6667, 0.5, 0.5243], ["C", 0.8333, 0.8333, 0.5243], ["C", 0.6667, 1.0, 0.5243], ["C", 0.8333, 0.3333, 0.5243], ["C", 0.0, 0.6667, 0.5243], ["C", 0.0, 0.1667, 0.5243], ["Si", 0.1667, 0.5, 0.4834], ["Si", 0.3333, 0.8333, 0.4834], ["Si", 0.1667, 1.0, 0.4834], ["Si", 0.3333, 0.3333, 0.4834], ["Si", 0.5, 0.6667, 0.4834], ["Si", 0.5, 0.1667, 0.4834], ["Si", 0.6667, 0.5, 0.4834], ["Si", 0.8333, 0.8333, 0.4834], ["Si", 0.6667, 1.0, 0.4834], ["Si", 0.8333, 0.3333, 0.4834], ["Si", 0.0, 0.6667, 0.4834], ["Si", 0.0, 0.1667, 0.4834], ["C", 0.1667, 0.6667, 0.4697], ["C", 0.3333, 0.0, 0.4697], ["C", 0.1667, 0.1667, 0.4697], ["C", 0.3333, 0.5, 0.4697], ["C", 0.5, 0.8333, 0.4697], ["C", 0.5, 0.3333, 0.4697], ["C", 0.6667, 0.6667, 0.4697], ["C", 0.8333, 0.0, 0.4697], ["C", 0.6667, 0.1667, 0.4697], ["C", 0.8333, 0.5, 0.4697], ["C", 0.0, 0.8333, 0.4697], ["C", 0.0, 0.3333, 0.4697], ["Si", 0.1667, 0.6667, 0.429], ["Si", 0.3333, 0.0, 0.429], ["Si", 0.1667, 0.1667, 0.429], ["Si", 0.3333, 0.5, 0.429], ["Si", 0.5, 0.8333, 0.429], ["Si", 0.5, 0.3333, 0.429], ["Si", 0.6667, 0.6667, 0.429], ["Si", 0.8333, 0.0, 0.429], ["Si", 0.6667, 0.1667, 0.429], ["Si", 0.8333, 0.5, 0.429], ["Si", 0.0, 0.8333, 0.429], ["Si", 0.0, 0.3333, 0.429], ["C", 1.0, 0.5, 0.4155], ["C", 0.1667, 0.8333, 0.4155], ["C", 0.0, 0.0, 0.4155], ["C", 0.1667, 0.3333, 0.4155], ["C", 0.3333, 0.6667, 0.4155], ["C", 0.3333, 0.1667, 0.4155], ["C", 0.5, 0.5, 0.4155], ["C", 0.6667, 0.8333, 0.4155], ["C", 0.5, 1.0, 0.4155], ["C", 0.6667, 0.3333, 0.4155], ["C", 0.8333, 0.6667, 0.4155], ["C", 0.8333, 0.1667, 0.4155], ["Si", 1.0, 0.5, 0.3746], ["Si", 0.1667, 0.8333, 0.3746], ["Si", 0.0, 0.0, 0.3746], ["Si", 0.1667, 0.3333, 0.3746], ["Si", 0.3333, 0.6667, 0.3746], ["Si", 0.3333, 0.1667, 0.3746], ["Si", 0.5, 0.5, 0.3746], ["Si", 0.6667, 0.8333, 0.3746], ["Si", 0.5, 1.0, 0.3746], ["Si", 0.6667, 0.3333, 0.3746], ["Si", 0.8333, 0.6667, 0.3746], ["Si", 0.8333, 0.1667, 0.3746], ["C", 0.1667, 0.6667, 0.3609], ["C", 0.3333, 0.0, 0.3609], ["C", 0.1667, 0.1667, 0.3609], ["C", 0.3333, 0.5, 0.3609], ["C", 0.5, 0.8333, 0.3609], ["C", 0.5, 0.3333, 0.3609], ["C", 0.6667, 0.6667, 0.3609], ["C", 0.8333, 0.0, 0.3609], ["C", 0.6667, 0.1667, 0.3609], ["C", 0.8333, 0.5, 0.3609], ["C", 0.0, 0.8333, 0.3609], ["C", 0.0, 0.3333, 0.3609], ["H", 0.1667, 0.6667, 0.3378], ["H", 0.3333, 0.0, 0.3378], ["H", 0.1667, 0.1667, 0.3378], ["H", 0.3333, 0.5, 0.3378], ["H", 0.5, 0.8333, 0.3378], ["H", 0.5, 0.3333, 0.3378], ["H", 0.6667, 0.6667, 0.3378], ["H", 0.8333, 0.0, 0.3378], ["H", 0.6667, 0.1667, 0.3378], ["H", 0.8333, 0.5, 0.3378], ["H", 0.0, 0.8333, 0.3378], ["H", 0.0, 0.3333, 0.3378], ["Si", 0.0003, 0.5063, 0.9997], ["Si", 0.1684, 0.8338, 0.0084], ["Si", 0.0051, 0.9998, 0.9955], ["Si", 0.163, 0.3351, 0.9982], ["Si", 0.336, 0.6698, 0.9999], ["Si", 0.3357, 0.1679, 0.9991], ["Si", 0.4984, 0.5014, 0.0002], ["Si", 0.6642, 0.8321, 0.9998], ["Si", 0.5039, 0.9998, 0.9997], ["Si", 0.6684, 0.3338, 0.9999], ["Si", 0.8297, 0.6632, 0.0001], ["Si", 0.8344, 0.1654, 0.9991], ["C", 0.1695, 0.6676, 0.0143], ["C", 0.336, 0.0016, 0.0136], ["C", 0.1676, 0.1676, 0.0118], ["C", 0.332, 0.5006, 0.013], ["C", 0.5007, 0.8344, 0.0141], ["C", 0.501, 0.3348, 0.013], ["C", 0.6657, 0.6667, 0.0137], ["C", 0.8358, 0.9982, 0.012], ["C", 0.6679, 0.1672, 0.0133], ["C", 0.8324, 0.5002, 0.014], ["C", 0.999, 0.832, 0.0128], ["C", 0.9987, 0.336, 0.0129], ["Si", 0.1673, 0.666, 0.0554], ["Si", 0.3344, 0.0009, 0.0551], ["Si", 0.1663, 0.1671, 0.0532], ["Si", 0.3332, 0.4998, 0.0539], ["Si", 0.5007, 0.8337, 0.0544], ["Si", 0.5, 0.334, 0.054], ["Si", 0.666, 0.6661, 0.0543], ["Si", 0.8344, 0.0, 0.0533], ["Si", 0.6676, 0.1668, 0.054], ["Si", 0.8324, 0.4991, 0.0544], ["Si", 0.999, 0.8332, 0.0548], ["Si", 0.9992, 0.3334, 0.0537], ["C", 0.1667, 0.5, 0.0679], ["C", 0.3333, 0.8333, 0.0679], ["C", 0.1667, 1.0, 0.0679], ["C", 0.3333, 0.3333, 0.0679], ["C", 0.5, 0.6667, 0.0679], ["C", 0.5, 0.1667, 0.0679], ["C", 0.6667, 0.5, 0.0679], ["C", 0.8333, 0.8333, 0.0679], ["C", 0.6667, 1.0, 0.0679], ["C", 0.8333, 0.3333, 0.0679], ["C", 0.0, 0.6667, 0.0679], ["C", 0.0, 0.1667, 0.0679], ["Si", 0.1667, 0.5, 0.1088], ["Si", 0.3333, 0.8333, 0.1088], ["Si", 0.1667, 1.0, 0.1088], ["Si", 0.3333, 0.3333, 0.1088], ["Si", 0.5, 0.6667, 0.1088], ["Si", 0.5, 0.1667, 0.1088], ["Si", 0.6667, 0.5, 0.1088], ["Si", 0.8333, 0.8333, 0.1088], ["Si", 0.6667, 1.0, 0.1088], ["Si", 0.8333, 0.3333, 0.1088], ["Si", 0.0, 0.6667, 0.1088], ["Si", 0.0, 0.1667, 0.1088], ["C", 0.1667, 0.6667, 0.1224], ["C", 0.3333, 0.0, 0.1224], ["C", 0.1667, 0.1667, 0.1224], ["C", 0.3333, 0.5, 0.1224], ["C", 0.5, 0.8333, 0.1224], ["C", 0.5, 0.3333, 0.1224], ["C", 0.6667, 0.6667, 0.1224], ["C", 0.8333, 0.0, 0.1224], ["C", 0.6667, 0.1667, 0.1224], ["C", 0.8333, 0.5, 0.1224], ["C", 0.0, 0.8333, 0.1224], ["C", 0.0, 0.3333, 0.1224], ["Si", 0.1667, 0.6667, 0.1632], ["Si", 0.3333, 0.0, 0.1632], ["Si", 0.1667, 0.1667, 0.1632], ["Si", 0.3333, 0.5, 0.1632], ["Si", 0.5, 0.8333, 0.1632], ["Si", 0.5, 0.3333, 0.1632], ["Si", 0.6667, 0.6667, 0.1632], ["Si", 0.8333, 0.0, 0.1632], ["Si", 0.6667, 0.1667, 0.1632], ["Si", 0.8333, 0.5, 0.1632], ["Si", 0.0, 0.8333, 0.1632], ["Si", 0.0, 0.3333, 0.1632], ["C", 1.0, 0.5, 0.1767], ["C", 0.1667, 0.8333, 0.1767], ["C", 0.0, 0.0, 0.1767], ["C", 0.1667, 0.3333, 0.1767], ["C", 0.3333, 0.6667, 0.1767], ["C", 0.3333, 0.1667, 0.1767], ["C", 0.5, 0.5, 0.1767], ["C", 0.6667, 0.8333, 0.1767], ["C", 0.5, 1.0, 0.1767], ["C", 0.6667, 0.3333, 0.1767], ["C", 0.8333, 0.6667, 0.1767], ["C", 0.8333, 0.1667, 0.1767], ["Si", 1.0, 0.5, 0.2176], ["Si", 0.1667, 0.8333, 0.2176], ["Si", 0.0, 0.0, 0.2176], ["Si", 0.1667, 0.3333, 0.2176], ["Si", 0.3333, 0.6667, 0.2176], ["Si", 0.3333, 0.1667, 0.2176], ["Si", 0.5, 0.5, 0.2176], ["Si", 0.6667, 0.8333, 0.2176], ["Si", 0.5, 1.0, 0.2176], ["Si", 0.6667, 0.3333, 0.2176], ["Si", 0.8333, 0.6667, 0.2176], ["Si", 0.8333, 0.1667, 0.2176], ["C", 0.1667, 0.6667, 0.2313], ["C", 0.3333, 0.0, 0.2313], ["C", 0.1667, 0.1667, 0.2313], ["C", 0.3333, 0.5, 0.2313], ["C", 0.5, 0.8333, 0.2313], ["C", 0.5, 0.3333, 0.2313], ["C", 0.6667, 0.6667, 0.2313], ["C", 0.8333, 0.0, 0.2313], ["C", 0.6667, 0.1667, 0.2313], ["C", 0.8333, 0.5, 0.2313], ["C", 0.0, 0.8333, 0.2313], ["C", 0.0, 0.3333, 0.2313], ["H", 0.1667, 0.6667, 0.2544], ["H", 0.3333, 0.0, 0.2544], ["H", 0.1667, 0.1667, 0.2544], ["H", 0.3333, 0.5, 0.2544], ["H", 0.5, 0.8333, 0.2544], ["H", 0.5, 0.3333, 0.2544], ["H", 0.6667, 0.6667, 0.2544], ["H", 0.8333, 0.0, 0.2544], ["H", 0.6667, 0.1667, 0.2544], ["H", 0.8333, 0.5, 0.2544], ["H", 0.0, 0.8333, 0.2544], ["H", 0.0, 0.3333, 0.2544], ["La", 0.5057, 0.09, 0.7989], ["O", 0.3752, 0.4569, 0.7846], ["N", 0.679, 0.2075, 0.9073], ["La", 0.4808, 0.2651, 0.8678], ["La", 0.94, 0.6396, 0.6645], ["La", 0.6646, 0.1279, 0.6567], ["La", 0.5537, 0.8945, 0.7268], ["O", 0.1576, 0.81, 0.6286], ["O", 0.8351, 0.1596, 0.9639], ["O", 0.8222, 0.9422, 0.8437], ["O", 0.0434, 0.5103, 0.8914], ["O", 0.0881, 0.5732, 0.7905], ["O", 0.4974, 0.3253, 0.9186], ["O", 0.325, 0.9897, 0.9109], ["O", 0.174, 0.6841, 0.6842], ["O", 0.5055, 0.0047, 0.9648], ["La", 0.8151, 0.7272, 0.7333], ["Hf", 0.8888, 0.5337, 0.8691], ["O", 0.67, 0.3388, 0.964], ["O", 0.3395, 0.6751, 0.9649], ["O", 0.6471, 0.6594, 0.9168], ["La", 0.6448, 0.7228, 0.8666], ["O", 0.8227, 0.6583, 0.9648], ["La", 0.3402, 0.6541, 0.8003], ["O", 0.3539, 0.651, 0.852], ["Hf", 0.0425, 0.0662, 0.8633], ["La", 0.1235, 0.4237, 0.6613], ["O", 0.7277, 0.1334, 0.7067], ["La", 0.3233, 0.2537, 0.655], ["O", 0.8609, 0.1717, 0.6293], ["La", 0.4011, 0.493, 0.7319], ["O", 0.4999, 0.0658, 0.8512], ["O", 0.9675, 0.9129, 0.8959], ["O", 0.352, 0.6812, 0.7471], ["La", 0.617, 0.4978, 0.7978], ["La", 0.0951, 0.5954, 0.7364], ["O", 0.3512, 0.4675, 0.6818], ["O", 0.9804, 0.3445, 0.7473], ["La", 0.21, 0.9984, 0.7217], ["O", 0.6527, 0.3149, 0.6315], ["O", 0.3423, 0.0317, 0.677], ["Hf", 0.472, 0.6566, 0.9371], ["O", 0.0466, 0.7111, 0.853], ["La", 0.3171, 0.8415, 0.8665], ["La", 0.2198, 0.2146, 0.7993], ["Hf", 0.7668, 0.8991, 0.8001], ["O", 0.1118, 0.0027, 0.8278], ["O", 0.8428, 0.5601, 0.9115], ["La", 0.241, 0.243, 0.9296], ["O", 0.4929, 0.4864, 0.6285], ["O", 0.8355, 0.7033, 0.6285], ["O", 0.5003, 0.5096, 0.9638], ["O", 0.4709, 0.9867, 0.6265], ["La", 0.9486, 0.9825, 0.6527], ["O", 0.9958, 0.4951, 0.6293], ["O", 0.5897, 0.7293, 0.8118], ["O", 0.3322, 0.504, 0.9122], ["O", 0.1534, 0.338, 0.9634], ["La", 0.0441, 0.8145, 0.9314], ["O", 0.594, 0.7063, 0.7116], ["La", 0.7334, 0.1149, 0.8663], ["N", 0.0162, 0.9835, 0.959], ["La", 0.9163, 0.3595, 0.9313], ["La", 0.5429, 0.6778, 0.6602], ["O", 0.4444, 0.0909, 0.7478], ["O", 0.0572, 0.244, 0.83], ["O", 0.8643, 0.5269, 0.7114], ["Hf", 0.3175, 0.8483, 0.6575], ["O", 0.4514, 0.2678, 0.8159], ["O", 0.6848, 0.8649, 0.6284], ["O", 0.3165, 0.857, 0.8128], ["Hf", 0.6712, 0.5036, 0.9365], ["La", 0.6841, 0.3101, 0.7336], ["O", 0.8339, 0.7498, 0.7899], ["O", 0.768, 0.9271, 0.7549], ["O", 0.1424, 0.132, 0.7525], ["O", 0.8452, 0.3617, 0.8453], ["O", 0.6023, 0.4785, 0.7437], ["La", 0.9557, 0.1398, 0.7257], ["O", 0.0781, 0.7939, 0.7502], ["O", 0.7172, 0.0644, 0.8029], ["O", 0.0097, 0.5388, 0.9655], ["La", 0.1805, 0.4229, 0.8703], ["O", 0.3516, 0.1609, 0.9643], ["N", 0.1638, 0.0702, 0.6202], ["La", 0.9179, 0.327, 0.7991], ["O", 0.5981, 0.8699, 0.8952], ["O", 0.6455, 0.818, 0.9645], ["Hf", 0.5037, 0.1344, 0.9338], ["O", 0.1863, 0.3368, 0.6247], ["O", 0.501, 0.8736, 0.6778], ["La", 0.0663, 0.784, 0.8034], ["O", 0.9601, 0.176, 0.8941], ["N", 0.9511, 0.8464, 0.6919], ["O", 0.6893, 0.5233, 0.8541], ["O", 0.7134, 0.3389, 0.7823], ["N", 0.2427, 0.2258, 0.8759], ["La", 0.8171, 0.9769, 0.9304], ["N", 0.0917, 0.1921, 0.6821], ["O", 0.3368, 0.6737, 0.6302]]}, "definitions": "The barrier for holes is the channel's valence edge less the insulator's, and that for electrons is the insulator's conduction edge less the channel's. By our own rule, the glass's valence edge passes over one filled level for every 20 anions, which in oxides usually puts it 0.2 to 0.7 eV under the highest, and with nitrogen can put it further. Its conduction edge passes over up to as many empty levels that are spread over fewer than ten atoms.", "notes_on_the_results": {"caveats": ["Half or more of this design's stacks partly crystallised, so its mean barriers aren't those of a wholly amorphous insulator."]}, "run_times": ["r²SCAN and HSE06 on the channel's crystal (8 atoms): 8 s on 16 vCPUs (Intel Xeon).", "melt, quench and vibrations of the glass with PET-MAD, 6 runs (91 atoms): 1,690 to 2,629 s each on 4 vCPUs (AMD EPYC).", "r²SCAN relaxation of the glass in the DFT code, 6 runs (91 atoms): 607 to 926 s each on 16 vCPUs (AMD EPYC, Intel Xeon).", "levels of the glass in the DFT code, once with HSE06 and twice with dielectric-dependent PBE0, 6 runs (91 atoms): 350 to 591 s each on 16 vCPUs (AMD EPYC, Intel Xeon).", "melt and quench of the insulator on the channel with PET-MAD, 10 runs (268 atoms): 697 to 2,381 s each on 16 vCPUs (AMD EPYC, Intel Xeon).", "r²SCAN relaxation of the stack in the DFT code, 10 runs (364 atoms): 300 to 1,022 s each on 16 vCPUs (AMD EPYC)."]}